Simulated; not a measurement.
{"material": "amorphous SiO₂/largely crystalline HfO₂ with an oxide layer of 50% Pr and 50% Zr", "family": "dipole layers between amorphous silica and largely crystalline hafnia", "design": {"dopant": "Zr", "codopant": "Pr", "share": 50}, "added_cations_1e14_per_cm2": {"Pr": 3.63, "Zr": 3.63}, "method": "Learned potentials made this structure. NEP89 quenched the two films, and PET-MAD relaxed them, and then, with every mass set to 25 u, melted the middle of the stack at 5000 K, held it at 3200 K for 4.5 ps, cooled it to 1400 K in 9 ps and then to 100 K, and relaxed it. r²SCAN in our DFT code at 500 eV (PAW, Γ point, dipole correction) then relaxed it for up to 12 steps, towards 0.12 eV/Å. Atoms tagged 0 stayed where the potentials put them, and those tagged 2 moved as one body. The undoped stacks' and crystalline oxides' values were calculated beforehand in our DFT code, with the same PAW files. A threshold shift is the vacuum step of a blank, which is the same stack with a layer of HfO₂, less this stack's. The learned potential is poor for open 4f shells, so it melted La in place of Pr, and only the DFT relaxation tells the two apart. There Pr is trivalent, with its 4f electrons held in the core, so their levels are left out of the gap.", "check_against_measurements": "This method missed its check: for six elements, differences between mean shifts were 0.32 V off, where 0.25 was allowed and predicting no change gives 0.44. That supports a large change's direction, and not its size. The other quantities are unchecked. No measured shift was compared for Pr. No measured shift was compared for Zr.", "limits": "There is no silicon channel, gate metal or fixed charge, and the layer was put at the interface by hand. The potentials have no explicit long-range electrostatics. PET-MAD's energies favour large dipoles more than r²SCAN's do, so it probably exaggerates differences between layers. The slab's free faces can set its gap. The melt's height is fixed by an assumed volume for each oxide, which the added thickness mostly repeats.", "note": "This is one small glass. Its step scatters from glass to glass by 0.6 to 1.2 V, depending on the layer, so only the mean of many is a prediction. A state's shares are as our DFT code divides it among the atoms, and another division would give other shares.", "caution": "Some of these results are doubtful; see the notes after them.", "zero_of_the_shifts": "The blank only adds HfO₂ to HfO₂, which should shift nothing, yet its vacuum step lies 0.26 ± 0.05 V from that of the stack with no layer, for an unknown cause. So the zero of these shifts is unsure by about that much, and those from the blank were mostly more negative than the measured ones.", "threshold_shift_of_all_cells_V": {"mean": -0.477, "standard_error": 0.066, "cells": 127, "mean_from_the_stack_with_no_layer": -0.214}, "r2SCAN": {"vacuum_step_hafnia_less_silica_eV": -0.952, "slab_gap_eV": 4.485, "highest_filled_state_shares": {"O": 0.96, "Si": 0.0, "Hf": 0.04, "Zr": 0.0, "Pr": 0.0}, "lowest_empty_state_shares": {"O": 0.39, "Si": 0.02, "Hf": 0.12, "Zr": 0.28, "Pr": 0.19}, "threshold_shift_V": -1.052, "largest_force_left_eV_per_angstrom": 0.089, "dopants": {"Pr": {"effective_coordination_number": 6.13, "oxygen_bond_angstrom": 2.45, "share_of_its_oxygens_on_Si": 0.32, "share_of_its_oxygens_on_Hf": 0.53}, "Zr": {"effective_coordination_number": 4.88, "oxygen_bond_angstrom": 2.056, "share_of_its_oxygens_on_Si": 0.48, "share_of_its_oxygens_on_Hf": 0.48}}, "Si_O_Si_bridges": 41, "oxygens_on_one_Si": 14, "O_O_bonds": 0}, "structure_from_the_learned_potentials": {"cell_angstrom": [10.5, 10.5, 30.0], "elements": "O O Si O Si Si Si O O O O Si O O O O O O O Si O Si O Si O Si Si O O Si O Si O O O O O Si O O Si O Si Si O O Si O O O O Si Si O O O Si O Si O O O O O O O O Si O Si Si O Hf O O Hf O Hf O O Hf O Hf O O O O O Hf Hf O O Hf O O O O Hf O O Hf O O O O O O O Hf Hf O O O O Hf O Hf O Hf Hf O O Hf Hf Hf O O Hf O O Hf O Hf O O O O Hf O Hf O O O O O Zr Pr O O O Zr O O O O Pr O Zr O Pr Zr O Pr O O O", "tags": "0111000110110110100101010110110110111100010001011111101100011000100111012211111112222121122112112121121111221221212222211222112122222111221121211111111111111111111111", "positions_angstrom": [[1.367, 3.552, 9.188], [0.806, 3.161, 15.703], [6.852, 4.902, 9.736], [8.526, 2.682, 12.76], [2.68, 0.043, 7.393], [1.785, 3.06, 7.691], [7.221, 2.867, 6.076], [4.902, 9.291, 13.5], [8.966, 9.288, 11.219], [1.906, 1.447, 7.624], [3.516, 0.418, 12.047], [3.279, 6.117, 13.991], [5.672, 4.278, 8.78], [9.785, 5.921, 12.472], [8.649, 4.483, 14.728], [3.459, 10.0, 8.739], [10.168, 6.722, 19.146], [0.466, 3.497, 6.766], [2.461, 7.602, 8.718], [1.325, 1.655, 15.489], [6.526, 1.433, 5.675], [0.805, 6.226, 12.074], [8.234, 2.994, 7.429], [7.671, 10.154, 10.644], [9.153, 5.465, 6.699], [6.054, 5.796, 12.556], [9.439, 1.413, 17.13], [6.089, 9.77, 6.909], [8.146, 1.167, 10.685], [4.645, 9.698, 11.963], [8.081, 5.749, 9.017], [0.127, 9.187, 11.064], [6.548, 4.338, 13.122], [5.876, 3.805, 6.289], [1.752, 1.178, 13.952], [0.789, 7.784, 11.571], [6.18, 5.806, 10.92], [1.01, 3.514, 10.722], [10.291, 7.312, 8.012], [7.688, 7.738, 7.487], [4.943, 3.433, 7.6], [9.235, 8.562, 14.164], [8.811, 6.591, 7.819], [9.366, 3.856, 6.546], [3.839, 0.305, 6.245], [4.002, 8.627, 10.891], [5.399, 0.698, 6.641], [4.49, 6.048, 12.932], [6.964, 6.982, 13.198], [3.504, 4.926, 15.136], [1.861, 5.981, 13.264], [4.815, 4.574, 16.066], [8.523, 2.651, 11.158], [5.242, 8.067, 8.699], [7.484, 3.638, 10.481], [6.099, 5.416, 15.566], [3.756, 8.474, 9.27], [8.5, 3.417, 5.157], [6.584, 8.789, 8.076], [1.866, 2.448, 11.616], [1.241, 5.075, 11.042], [1.533, 9.385, 7.096], [3.312, 3.668, 7.389], [7.314, 9.8, 9.125], [8.698, 2.809, 16.844], [0.505, 9.265, 9.489], [5.182, 1.82, 7.832], [1.996, 0.992, 12.333], [9.998, 3.024, 10.721], [7.682, 3.449, 13.913], [1.046, 8.33, 8.275], [0.861, 10.441, 11.806], [8.417, 9.63, 23.309], [4.919, 0.566, 24.836], [7.569, 8.054, 15.998], [9.987, 4.578, 16.444], [1.369, 1.659, 20.586], [4.823, 5.34, 19.56], [8.408, 9.394, 21.161], [5.026, 1.576, 21.074], [10.183, 2.765, 20.644], [10.164, 5.498, 23.027], [1.412, 4.379, 23.313], [3.167, 0.242, 23.024], [3.165, 5.49, 23.018], [1.409, 9.336, 21.066], [10.167, 0.247, 23.016], [6.568, 1.463, 18.901], [1.341, 5.409, 19.516], [6.666, 6.966, 24.409], [1.414, 0.564, 24.837], [2.482, 1.041, 16.422], [4.983, 0.168, 19.632], [1.412, 3.006, 24.787], [1.272, 4.122, 21.177], [6.656, 9.391, 19.237], [4.911, 3.008, 24.791], [8.397, 5.436, 19.428], [3.164, 2.964, 22.831], [9.979, 1.444, 18.679], [6.685, 2.791, 20.701], [8.413, 5.818, 24.843], [3.491, 9.344, 19.177], [8.429, 4.114, 21.136], [4.531, 5.411, 17.458], [10.116, 4.141, 19.093], [10.165, 8.221, 22.83], [6.665, 8.219, 22.826], [6.626, 7.985, 20.73], [10.166, 6.968, 24.415], [4.916, 5.816, 24.832], [1.737, 8.529, 17.032], [10.167, 2.971, 22.829], [6.556, 6.694, 19.013], [3.166, 6.963, 24.406], [3.166, 8.216, 22.822], [10.167, 1.714, 24.411], [6.667, 0.247, 23.019], [6.666, 1.712, 24.414], [3.163, 2.666, 20.695], [8.427, 1.595, 20.773], [8.417, 0.565, 24.837], [1.416, 9.63, 23.308], [3.166, 1.713, 24.415], [10.192, 8.064, 20.708], [4.952, 9.365, 21.232], [8.415, 8.26, 24.782], [3.106, 8.059, 20.707], [4.915, 8.258, 24.78], [8.418, 3.006, 24.785], [4.915, 4.375, 23.312], [6.666, 5.494, 23.021], [8.416, 4.382, 23.314], [3.094, 4.19, 19.402], [4.939, 4.084, 21.181], [8.35, 6.876, 20.874], [1.418, 8.258, 24.781], [4.917, 9.629, 23.308], [4.868, 6.846, 20.91], [8.32, 0.077, 19.433], [1.418, 5.817, 24.838], [9.909, 9.317, 19.046], [6.661, 2.968, 22.834], [8.465, 5.71, 17.394], [1.403, 6.838, 20.973], [2.802, 6.839, 16.973], [1.638, 0.147, 18.699], [0.0, 0.776, 16.067], [7.123, 2.179, 14.758], [1.29, 5.492, 17.38], [6.348, 6.88, 16.958], [5.779, 0.155, 16.029], [4.691, 7.979, 16.884], [3.038, 6.71, 19.07], [5.047, 3.045, 16.422], [3.704, 9.699, 15.546], [3.098, 7.42, 14.919], [8.829, 6.633, 14.006], [8.27, 0.275, 17.188], [7.252, 9.661, 14.288], [6.568, 1.8, 16.694], [10.232, 6.325, 15.476], [9.854, 8.084, 16.912], [6.28, 10.007, 11.548], [3.528, 1.457, 19.073], [6.619, 4.209, 19.252]]}, "structure_after_r2SCAN": {"cell_angstrom": [10.5, 10.5, 30.0], "elements": "O O Si O Si Si Si O O O O Si O O O O O O O Si O Si O Si O Si Si O O Si O Si O O O O O Si O O Si O Si Si O O Si O O O O Si Si O O O Si O Si O O O O O O O O Si O Si Si O Hf O O Hf O Hf O O Hf O Hf O O O O O Hf Hf O O Hf O O O O Hf O O Hf O O O O O O O Hf Hf O O O O Hf O Hf O Hf Hf O O Hf Hf Hf O O Hf O O Hf O Hf O O O O Hf O Hf O O O O O Zr Pr O O O Zr O O O O Pr O Zr O Pr Zr O Pr O O O", "tags": "0111000110110110100101010110110110111100010001011111101100011000100111012211111112222121122112112121121111221221212222211222112122222111221121211111111111111111111111", "positions_angstrom": [[1.367, 3.552, 9.188], [0.483, 3.152, 15.671], [6.831, 4.924, 9.738], [8.392, 2.698, 12.775], [2.68, 0.043, 7.393], [1.785, 3.06, 7.691], [7.221, 2.867, 6.076], [4.764, 9.344, 13.536], [8.911, 9.327, 11.199], [1.906, 1.447, 7.624], [3.426, 0.44, 12.049], [2.988, 6.063, 13.893], [5.672, 4.278, 8.78], [9.481, 6.012, 12.379], [8.296, 4.487, 14.683], [3.459, 10.0, 8.739], [9.769, 6.723, 19.066], [0.466, 3.497, 6.766], [2.461, 7.602, 8.718], [0.99, 1.642, 15.425], [6.526, 1.433, 5.675], [0.525, 6.227, 12.028], [8.234, 2.994, 7.429], [7.585, 10.156, 10.665], [9.153, 5.465, 6.699], [5.778, 5.696, 12.507], [9.067, 1.413, 16.977], [6.089, 9.77, 6.909], [7.959, 1.191, 10.704], [4.56, 9.718, 11.983], [8.081, 5.749, 9.017], [0.06, 9.213, 11.045], [6.23, 4.208, 13.041], [5.876, 3.805, 6.289], [1.588, 1.202, 13.926], [0.65, 7.794, 11.578], [6.047, 5.776, 10.885], [0.915, 3.496, 10.701], [10.291, 7.312, 8.012], [7.688, 7.738, 7.487], [4.943, 3.433, 7.6], [8.912, 8.577, 14.243], [8.811, 6.591, 7.819], [9.366, 3.856, 6.546], [3.839, 0.305, 6.245], [3.955, 8.641, 10.896], [5.399, 0.698, 6.641], [4.188, 5.942, 12.812], [6.649, 6.863, 13.2], [3.147, 4.865, 15.024], [1.545, 5.907, 13.224], [4.43, 4.563, 15.987], [8.456, 2.633, 11.175], [5.242, 8.067, 8.699], [7.519, 3.701, 10.484], [5.72, 5.393, 15.492], [3.756, 8.474, 9.27], [8.5, 3.417, 5.157], [6.584, 8.789, 8.076], [1.835, 2.504, 11.623], [0.932, 5.081, 10.977], [1.533, 9.385, 7.096], [3.312, 3.668, 7.389], [7.314, 9.8, 9.125], [8.309, 2.821, 16.776], [0.505, 9.265, 9.489], [5.182, 1.82, 7.832], [1.909, 1.033, 12.317], [9.966, 2.831, 10.721], [7.401, 3.397, 13.863], [1.046, 8.33, 8.275], [0.795, 10.467, 11.781], [8.006, 9.641, 23.206], [4.508, 0.576, 24.734], [7.159, 8.129, 16.011], [9.636, 4.571, 16.399], [0.956, 1.676, 20.483], [4.416, 5.346, 19.47], [8.014, 9.416, 21.05], [4.64, 1.576, 20.974], [9.786, 2.782, 20.536], [9.753, 5.509, 22.925], [1.001, 4.39, 23.21], [2.756, 0.253, 22.922], [2.754, 5.5, 22.916], [1.006, 9.353, 20.948], [9.756, 0.258, 22.914], [6.193, 1.466, 18.812], [0.948, 5.42, 19.426], [6.255, 6.976, 24.307], [1.003, 0.575, 24.735], [2.043, 0.943, 16.421], [4.582, 0.17, 19.525], [1.001, 3.017, 24.684], [0.845, 4.141, 21.076], [6.267, 9.403, 19.14], [4.5, 3.018, 24.688], [7.989, 5.453, 19.336], [2.753, 2.974, 22.728], [9.617, 1.422, 18.517], [6.286, 2.799, 20.598], [8.002, 5.828, 24.741], [3.108, 9.335, 19.072], [8.02, 4.131, 21.023], [4.126, 5.398, 17.368], [9.712, 4.146, 18.96], [9.754, 8.231, 22.728], [6.254, 8.23, 22.724], [6.218, 7.998, 20.632], [9.755, 6.979, 24.313], [4.505, 5.827, 24.73], [1.35, 8.524, 16.912], [9.756, 2.982, 22.727], [6.153, 6.69, 18.937], [2.756, 6.973, 24.303], [2.755, 8.226, 22.719], [9.756, 1.725, 24.308], [6.256, 0.257, 22.917], [6.256, 1.723, 24.312], [2.765, 2.66, 20.595], [8.046, 1.608, 20.644], [8.006, 0.575, 24.734], [1.005, 9.64, 23.206], [2.755, 1.723, 24.312], [9.793, 8.074, 20.61], [4.546, 9.378, 21.126], [8.004, 8.27, 24.68], [2.711, 8.065, 20.606], [4.504, 8.268, 24.678], [8.007, 3.017, 24.682], [4.504, 4.385, 23.209], [6.256, 5.504, 22.918], [8.005, 4.392, 23.212], [2.692, 4.194, 19.322], [4.545, 4.09, 21.077], [7.944, 6.892, 20.779], [1.007, 8.269, 24.679], [4.506, 9.639, 23.206], [4.462, 6.854, 20.821], [7.936, 0.077, 19.323], [1.007, 5.828, 24.736], [9.521, 9.318, 18.938], [6.25, 2.978, 22.731], [8.077, 5.756, 17.298], [1.008, 6.851, 20.882], [2.422, 6.853, 16.877], [1.234, 0.129, 18.639], [-0.423, 0.81, 15.841], [6.834, 2.09, 14.675], [0.922, 5.495, 17.307], [5.976, 6.867, 16.874], [5.361, 0.214, 16.085], [4.302, 7.969, 16.838], [2.642, 6.71, 18.978], [4.65, 3.033, 16.336], [3.361, 9.675, 15.492], [2.842, 7.387, 14.804], [8.521, 6.673, 13.946], [7.894, 0.272, 17.017], [6.984, 9.865, 14.439], [6.192, 1.863, 16.676], [9.904, 6.297, 15.409], [9.458, 8.06, 16.834], [6.195, 9.994, 11.575], [3.128, 1.463, 18.993], [6.208, 4.198, 19.126]]}, "notes_on_the_results": {"known_limit": "Where our DFT code holds a lanthanide's 4f shell in the core, it uses pslibrary's PAW files with an added f projector. That projector was set by agreement with VASP, so a repeat in VASP isn't wholly independent. "}, "run_times": ["melt and quench of 2 cells with the learned potential PET-MAD, 64 runs (166 atoms): 2,256 to 5,454 s each on 4 vCPUs (AMD EPYC, Intel Xeon).", "r²SCAN relaxation in our DFT code, 128 runs (166 atoms): 138 to 1,035 s each on 16 vCPUs (AMD EPYC, Intel Xeon).", "HSE06 single point in our DFT code, 4 runs (166 atoms): 427 to 1,024 s each on 16 vCPUs (AMD EPYC, Intel Xeon)."]}